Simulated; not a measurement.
{"formula": "BaGa2SiO6", "space_group": "C2/c", "property": "elastic stiffness", "method": {"name": "r²SCAN, from the stresses under small strains with the atoms relaxed, at 0 K", "program": "dft", "known_error": "In our tests of r²SCAN on semiconductors and insulators without moments, the bulk modulus was typically 6% from the measured one (167 crystals), and the shear modulus 4%, mostly too high (57)."}, "notes": ["The remaining notes are on the crystal's structure and ground state.", "The gap in r²SCAN is typically 20 to 30% too narrow, by our tests."], "caution": "Some of these results are doubtful; see the notes after them.", "values": {"bulk_modulus_GPa": null, "shear_modulus_GPa": null, "young_modulus_GPa": null, "poisson_ratio": null, "elastically_stable": null, "elastic_constants_GPa": null, "density_g_per_cm3": 4.53}, "structure": {"cell": {"a": 11.17, "b": 9.507, "c": 6.529, "beta": 122.03}, "sites": [["Ba", "4e", 0, 0.1897, 0.25], ["Ga", "8f", 0.2061, 0.44, 0.1369], ["Si", "4e", 0, 0.8074, 0.25], ["O", "8f", 0.0979, 0.2829, 0.9912], ["O", "8f", 0.1001, 0.0936, 0.6992], ["O", "8f", 0.1808, 0.4384, 0.3984]], "relaxed_in": "r²SCAN", "starting_structure": "a calculated one from the Alexandria database"}, "ground_state": {"method": "r²SCAN", "program": "dft", "energy_above_hull_meV_per_atom": 75, "magnetic_order": "none"}, "notes_on_the_results": {"notes": ["Two cells with opposite strains lie on average 0.07 meV per atom lower than they would if their stress were linear in the strain, so the stresses give no reliable elastic constants. That happens where the structure is a shallow saddle at 0 K, so that a small strain of either sign tips its atoms off their places.", "A linear fit to the stresses all the same gives, in GPa, C₁₁ = 109, C₁₂ = 49.2, C₁₃ = 56.5, C₂₂ = 95.3, C₂₃ = 57.0, C₃₃ = 184, C₄₄ = 36.7, C₅₅ = 53.4, C₆₆ = 10.4, C₁₅ = −7.2, C₂₅ = 1.8, C₃₅ = −41.4, C₄₆ = 3.8 (atoms relaxed under strains of about 1%, x along a and y in the plane of a and b). Hill's mean of those gives a bulk modulus of 75.5 GPa and a shear modulus of 29.0 GPa. These numbers may be far off, and don't count as results."]}, "run_times": {"this_property": ["r²SCAN relaxation in a fixed cell for the elastic constants, 9 runs (20 atoms, 75 k-points): from 10 s (2 steps) to 36 s (7 steps) on 16 vCPUs (AMD EPYC), summing to 3.3 min."]}}